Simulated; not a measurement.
{"formula": "BaCaMgAsP", "space_group": "Cmc2_1", "property": "point defect", "of": {"defect": "Ca vacancy"}, "method": {"name": "DD-RSH-CAM supercell at one k-point, with the atoms held where r²SCAN+rVV10 left them after a search in PBEsol, and corrected for its size", "program": "VASP 6.6.1, with our DFT code for the band gap and the permittivities, and pydefect 0.10.1 for the correction"}, "notes": ["Charges from +2 to −2 were calculated, in a supercell of 50 atoms whose images lie 11.3 Å apart. There, at one mean-value k-point, away from Γ, VASP relaxed 26 defect structures with PBEsol, and then, with r²SCAN+rVV10, the best at each charge that the defect held. A relaxation stops, often at its first step in the second functional, once it is predicted to gain under 4 meV more in the first or 8 meV in the second, and that gain is counted. One that runs out of steps may have up to 50 meV left. The size correction (after Kumagai and Oba) uses a static permittivity of 14.7 to 17.4 by axis.", "VASP then ran DD-RSH-CAM on four of the defect's structures and on the perfect cell, with the atoms held. Those are the states that were stable in r²SCAN or might become so, and the hybrid hasn't tested any other charge. The valence-band top is the perfect cell's highest level, moved by r²SCAN's step from its k-point to the true top, and the gap of 1.5 eV is DD-RSH-CAM's by our DFT code. DD-RSH-CAM's share of exact exchange falls from 100% at short range to 13% at long range, which is the inverse of the crystal's electronic permittivity, and is half way between at 0.4 Å."], "caution": "Some of these results are doubtful; see the notes after them.", "values": {"host_band_gap_eV": 1.46, "stable_charges": null, "transition_levels": [{"charges": "0/-2", "above_valence_band_eV": null, "below_conduction_band_eV": null}]}, "structure": {"cell": {"a": 4.394, "b": 17.381, "c": 7.118}, "sites": [["Ba", "4a", 0, 0.2018, 0], ["Ca", "4a", 0, 0.0287, 0.309], ["Mg", "4a", 0, 0.4066, 0.1412], ["As", "4a", 0, 0.4443, 0.5171], ["P", "4a", 0, 0.1613, 0.5511]], "relaxed_in": "r²SCAN+rVV10", "starting_structure": "a calculated one from the Open Quantum Materials Database"}, "ground_state": {"method": "r²SCAN+rVV10", "program": "our DFT code", "energy_above_hull_meV_per_atom": 4, "magnetic_order": "none"}, "notes_on_the_results": {"notes": ["A carrier that is widely spread in r²SCAN isn't shown to be localised in the hybrid. In so small a cell its exchange with itself and the size correction then make its level too deep, so that isn't settled. In our tests such acceptors came out 0.15 to 0.35 eV deeper than measured.", "A charge of +2 isn't counted, since its last carriers may belong to the host, and stay near the defect only in so small a cell. But it may be a real state of the defect.", "As the Fermi level rises through the gap, the defect's charge seems to go from +2 to 0, then −2. (+2/0) isn't settled, and came out 0.15 eV above the valence-band top and 1.32 eV below the conduction-band bottom. It takes more than one electron at once, and there the charge +1 lies at most 0.15 eV higher (which is what a free hole adds to the charge of 0), so the size of any negative U isn't known. (0/−2) isn't settled, and came out 0.18 eV above the valence-band top and 1.28 eV below the conduction-band bottom. It takes more than one electron at once, but there the charge −1 lies 0.09 eV higher by a hydrogen-like estimate, so near that a negative U isn't shown.", "Counting from the valence-band top, the study from r²SCAN+rVV10's energies, in HSE06's gap of 1.3 eV, has (0/−1) shallow, about 0.023 eV from the valence-band top by a hydrogen-like model; (−1/−2) shallow, about 0.091 eV from the valence-band top by a hydrogen-like model.", "At a charge of −2, its nearest P (at first 2.88 Å away) moves about 0.15 Å outwards, its 4 nearest As (at first 3.03 to 3.06 Å away) move about 0.1 Å outwards, and its 4 nearest Mg (at first 3.28 to 3.42 Å away) move about 0.2 Å inwards. At a charge of 0, its nearest P (at first 2.88 Å away) moves about 0.2 Å outwards, its 4 nearest As (at first 3.03 to 3.06 Å away) move by up to 0.1 Å outwards and 0.4 Å inwards, and its 4 nearest Mg (at first 3.28 to 3.42 Å away) move by up to 0.2 Å outwards and 0.2 Å inwards. At a charge of +2, one As atom nearby moves 2.5 Å, into the empty site, and then has 1 P at 2.44 Å, 1 As at 2.72 Å and 1 Mg at 2.86 Å.", "In DD-RSH-CAM some of the charge is in a band at a charge of −1, so that state is left out.", "At a charge of 0 or above, the vacancy's holes can bond the anions around it in many ways. So further starting structures brought those anions together, or moved one towards the empty site. The most promising new structures, if any, were also relaxed in r²SCAN+rVV10, and count where it finds them clearly lower. A still lower one isn't ruled out. That near the valence-band top, and at so high a charge, (+2/0) may not lie in the gap at all, given the error of the correction for the cell's size.", "These further numbers aren't settled. A state at a charge of −1 isn't counted, since some of the charge is in a band. If it is counted, then by DD-RSH-CAM's own states, at +2, 0, −1 and −2, (+2/−1) lies 0.08 eV above the valence-band top, and (−1/−2) lies 0.41 eV above the valence-band top. The energy of so spread a hole depends on the cell. At its one k-point, the perfect crystal's highest filled level lies 0.13 eV below the valence-band top, and the hole gains up to 0.21 eV by exchange with itself.", "At a charge of +2 it has in effect become As on Ca's site beside a vacancy of As. No barrier to that change was calculated, so a plain vacancy may persist, with other levels. Only the nearest neighbours are listed, so longer bonds may be left out.", "The remaining notes are on the crystal's structure and ground state.", "At its size, the gap in r²SCAN+rVV10 is typically 20 to 40% too narrow, by our tests, and can be under half the real one."], "on_the_method": {"known_error": "This sort of defect wasn't checked systematically, but donors' levels deeper than 0.1 eV were 0.4 eV from measured ones on average, and anion vacancies' 0.2 eV."}}, "run_times": {"this_property": ["Our DFT code, r²SCAN DFPT permittivity and Born charges with their ground state (10 atoms, 120 k-points, further k-points of its own for the field's response): 30 s on 16 vCPUs (AMD EPYC).", "Our DFT code, RPA@r²SCAN dielectric matrix at one q-point with its ground state (10 atoms, 4 k-points, 1,134 empty bands, 150 eV screening cutoff): 48 s on 16 vCPUs (Intel Xeon).", "Our DFT code, DD-RSH-CAM single point (10 atoms, 48 k-points): 71 s on 16 vCPUs (Intel Xeon).", "Our DFT code, DD-RSH-CAM's screened stand-in single point with band energies (10 atoms, 48 k-points, bands at 3 k-points): 1.8 min on 16 vCPUs (Intel Xeon).", "Our DFT code, r²SCAN single point, 2 runs (10 atoms): 15 s (40 k-points) and 27 s (162 k-points) on 4 vCPUs (AMD EPYC).", "Our DFT code, r²SCAN single point with band energies, 2 runs (10 atoms, 40 k-points): 12 s (bands at 8 k-points) and 29 s (bands at 63 k-points) on 4 vCPUs (AMD EPYC).", "Our DFT code, HSE06 single point with band energies (10 atoms, 48 k-points, bands at 2 k-points): 2.2 min on 16 vCPUs (Intel Xeon).", "Our DFT code, r²SCAN single point with band energies (10 atoms, 80 k-points, bands at 4 k-points): 15 s on 4 vCPUs (Intel Xeon).", "Our DFT code, r²SCAN DFPT Γ-point phonons, permittivity and Born charges with their ground state (10 atoms, 120 k-points, further k-points of its own for the field's response): 2.9 min on 16 vCPUs (Intel Xeon).", "pydefect, finite-size charge corrections, 23 runs: 2 to 3 s each on 4 vCPUs, summing to 49 s.", "Its runs, timed or not, include those on the perfect crystal, and the semilocal search for the defect's structures."]}}